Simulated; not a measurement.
{"formula": "Ti3Al", "space_group": "P6_3/mmc", "property": "plasma frequency and Fermi velocity", "method": {"name": "r²SCAN", "program": "The DFT code and BoltzTraP2 26.3.1", "known_error": "In our tests on 28 metals, its plasma frequencies missed the measured ones by 13% in the median and were mostly too high, most of all in the magnets Fe and FeSn, at 1.7 and 2.6 times the measured."}, "caution": "Some of these results are doubtful; see the notes after them.", "values": {"plasma_frequency_eV": null, "rms_fermi_velocity_1e5_m_per_s": null, "resistivity_times_mean_free_path_1e-16_ohm_m2": null}, "structure": {"cell": {"a": 5.747, "c": 4.631}, "sites": [["Ti", "6h", 0.8298, 0.6596, 0.25], ["Al", "2c", "1/3", "2/3", 0.25]], "relaxed_in": "r²SCAN", "starting_structure": "a calculated one from the Materials Project"}, "ground_state": {"method": "r²SCAN", "program": "dft", "energy_above_hull_meV_per_atom": 0, "magnetic_order": "none"}, "notes_on_the_results": {"notes": ["BoltzTraP2 interpolated the bands from 2040 irreducible k-points. The sums over the Fermi surface are at 300 K, without spin–orbit coupling. The plasma frequency is Drude's, unscreened. All electrons are taken to have one mean free path λ, which isn't calculated. Correlations that make electrons heavier are left out. The figures below failed a check, so they are only a guide, and aren't given as values.", "The plasma frequency is 1.63 eV in the ab plane and 2.75 along c, with a root mean square of 2.07. The root-mean-square velocity is 2.32 × 10⁵ m/s.", "The resistivity times λ is 44.3 × 10⁻¹⁶ Ω m² in the ab plane and 17.0 along c, with a harmonic mean of 28.9.", "These figures aren't settled: between the two densest k-meshes that were used, the lowest, the middle and the highest plasma frequency differ by 0.00, 0.00 and 0.44 eV, and their root mean square by 10%.", "A check of the slopes at some points suggests that the interpolation makes the plasma frequency about 6% too low.", "The remaining notes are on the crystal's structure and ground state.", "Learned potentials relaxed some other structures of this formula and put them higher, and DFT didn't calculate them, so one may still be lower."]}, "run_times": {"this_property": ["r²SCAN single point with band energies, 2 runs (8 atoms, 441 k-points): 8 s (bands at 60 k-points) and 11 s (bands at 152 k-points) on 4 vCPUs (AMD EPYC).", "r²SCAN single point with band energies, 7 runs (8 atoms, 441 k-points): from 5 s (bands at 320 k-points) to 33 s (bands at 2,040 k-points) on 16 vCPUs, summing to 78 s.", "BoltzTraP2, band interpolation and Boltzmann transport, 5 runs (8 atoms, 8 bands): from 4 s (60 irreducible k-points) to 57 s (2,040 irreducible k-points) on 4 vCPUs, summing to 87 s.", "Together these used 28 vCPU-minutes."]}}